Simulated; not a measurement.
{"formula": "ScHfAu2Ga2", "space_group": "P-6m2", "property": "optical response and colour of a metal", "method": {"name": "r²SCAN", "program": "dft", "known_error": "In our tests on 21 metals, its reflectance near 633 nm missed the measured one by 4 percentage points in the median, but by 19 to 28 in copper, TiN and AuAl₂, and in an earlier test by 38 in VN."}, "notes": ["The spectrum is that of independent particles, without local fields or spin–orbit coupling. The free electrons' damping isn't calculated, but taken as 0.1 eV. The transitions between bands are smeared by 0.1 eV, and their lifetimes, which would smooth peaks and dips, are left out.", "A reflectance is a flat surface's at normal incidence, and the colour is that of its mirror reflection in daylight. They and ε are means over polarisations. The film is free-standing and has that mean ε, and the sunlight is AM1.5G. The sphere is far smaller than the wavelength, and a value for a range is a mean over photon energy. The dip is the lowest clear local minimum from 390 to 750 nm, and its place is only rough.", "r²SCAN puts the filled d bands of Au too high, so any transitions from them begin too low, in a true metal by some tenths of an eV.", "The lowest plasmon is taken as the first energy at which ε₁ rises through zero with an ε₂ under 2, or under 5 if that zero is sharp. The strongest peak of energy loss can lie far higher. Over 8 eV ε₁ often grazes zero, so the plasmon can be many eV wide, and another zero could have counted. Its energy hasn't been tested against measurement."], "values": {"unscreened_plasma_energy_of_free_electrons_eV": 3.45, "least_unscreened_plasma_energy_over_polarisations_eV": 3.12, "polarisation_of_plasmon_and_onset": "along c", "lowest_plasmon_eV": 12.27, "interband_onset_eV": null, "reflectance_percent": {"450 nm": 45, "550 nm": 53, "633 nm": 55, "650 nm": 56}, "permittivity_at_633_nm": {"ε1": 3.4, "ε2": 24}, "dip_in_reflectance": {"wavelength_nm": 420, "reflectance_percent": 44}, "interband_ε2": {"0.5 eV": 28, "0.75 eV": 29, "1 eV": 23, "1.25 eV": 21, "1.5 eV": 16, "2 eV": 23, "3 eV": 14, "5 eV": 10}, "colour_CIELAB": {"L*": 77, "a*": -1, "b*": 7, "C*": 7}, "sunlight_absorbed_by_an_opaque_piece_percent": 48, "daylight_through_a_10_nm_film_percent": 23, "width_of_hyperbolic_range_eV": 0.0, "absorption_of_a_small_sphere_in_water_um2_per_um3": {"400 to 700 nm": 14, "700 to 1350 nm": 5.0}, "mean_interband_ε2_from_800_to_2500_nm": 24}, "structure": {"cell": {"a": 4.371, "c": 6.578}, "sites": [["Sc", "1a", 0, 0, 0], ["Hf", "1b", 0, 0, 0.5], ["Au", "2h", "1/3", "2/3", 0.2296], ["Ga", "2i", "2/3", "1/3", 0.2891]], "relaxed_in": "r²SCAN", "starting_structure": "a calculated one from the Open Quantum Materials Database"}, "ground_state": {"method": "r²SCAN", "program": "dft", "energy_above_hull_meV_per_atom": 20, "magnetic_order": "none"}, "notes_on_the_results": {"notes": ["The free electrons' plasma energy is 3.45 eV (3.1 across c and 4.0 along c). The plasmon is given for light polarised along c, where the crystal conducts best. That polarisation's ε₁ first rises through zero at 0.61 eV, but with an ε₂ of 21 that is too damped to count as a plasmon. The lowest zero that is sharp, or has little loss, is the plasmon at 12.27 eV.", "Up to 8 eV, the mean ε₂ of the transitions between bands has a local peak of 28 at 1.8 eV. For light polarised along c, the ε₂ of the transitions between bands is already over 1 at 0.3 eV, the lowest energy that is looked at, so no onset is given. A clear window, in which it stays under 1 just above the plasmon, is looked for only where the plasmon lies under 5 eV.", "At 633 nm, by axis, ε is 6.1 + 24i across c and −2.1 + 24i along c. Depending on the polarisation, it reflects 53% across c and 58% along c, a contrast of 5 points.", "The absorption of a small sphere of it in water has no strong, clear peak between 0.5 and 5 eV, but rises to 50 μm² per μm³ by 5 eV. The sphere's plasmon needs ε₁ near −3.5 and a small ε₂.", "From 1.85 eV to 2.73 eV, ε₁ is negative for one polarisation and positive for another, and that is the widest of several such stretches. But to count as hyperbolic it has to be larger in size than ε₂ in both, and no such range is 0.05 eV wide. Within that stretch it comes nearest at 2.26 eV, where ε is 3.2 + 20i across c and −3.0 + 18i along c."]}, "run_times": {"this_property": ["r²SCAN single point with independent-particle optics (6 atoms, 700 k-points, 94 bands, k·p interpolation between the k-points): 68 s on 4 vCPUs (AMD EPYC)."]}}